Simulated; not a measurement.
{"formula": "Na2In2GeSe6", "space_group": "Cc", "property": "electric field gradients and quadrupole couplings", "method": {"name": "r²SCAN+rVV10", "program": "dft", "known_error": "In our tests on 74 crystals, 83 quadrupole couplings of various elements lay typically 10% from the measured ones, and within 25% four times in five, though small ones can be far off."}, "notes": ["The gradients are for atoms at rest. Vzz is the tensor's principal value of largest size. A coupling is the size of eQVzz/h, for the isotope's tabulated quadrupole moment Q (Stone, IAEA, INDC(NDS)-0833, 2021). A site's number counts its element's sites in the structure's order.", "Spin–orbit coupling is left out, which can move the gradients at and beside In. In our tests it moved some heavy elements' by next to nothing, and Bi's in Bi₂Se₃ by over half.", "The remaining notes are on the crystal's structure and ground state.", "The gap in r²SCAN+rVV10 is typically 20 to 30% too narrow, by our tests."], "caution": "Some of these results are doubtful; see the notes after them.", "structure": {"cell": {"a": 12.725, "b": 8.096, "c": 12.822, "beta": 108.9}, "sites": [["Na", "4a", 0, 0.0763, 0], ["Na", "4a", 0.2184, 0.3052, 0.67], ["In", "4a", 0.0364, 0.4209, 0.3135], ["In", "4a", 0.3513, 0.0644, 0.0087], ["Ge", "4a", 0.2903, 0.226, 0.2551], ["Se", "4a", 0.0185, 0.2758, 0.4854], ["Se", "4a", 0.2103, 0.0038, 0.8112], ["Se", "4a", 0.213, 0.2578, 0.0636], ["Se", "4a", 0.25, 0.4603, 0.3461], ["Se", "4a", 0.4143, 0.2005, 0.6268], ["Se", "4a", 0.4847, 0.235, 0.2999]], "relaxed_in": "r²SCAN+rVV10", "starting_structure": "a measured one from the Crystallography Open Database"}, "values": {"sites": {"Na1": {"Vzz_1e21_V_per_m2": -0.73, "asymmetry": 0.56, "isotope": "23Na", "quadrupole_coupling_size_MHz": 1.83, "highest_NQR_line_MHz": 0.961}, "Na2": {"Vzz_1e21_V_per_m2": 0.77, "asymmetry": 0.08, "isotope": "23Na", "quadrupole_coupling_size_MHz": 1.95, "highest_NQR_line_MHz": 0.974}, "In1": {"Vzz_1e21_V_per_m2": 5.9, "asymmetry": 0.78, "Vzz_axis": "at 84° to its shortest bond (to Se)", "isotope": "115In", "quadrupole_coupling_size_MHz": 110, "highest_NQR_line_MHz": 17.4}, "In2": {"Vzz_1e21_V_per_m2": 5.77, "asymmetry": 0.11, "Vzz_axis": "at 80° to its shortest bond (to Se)", "isotope": "115In", "quadrupole_coupling_size_MHz": 108, "highest_NQR_line_MHz": 17.9}, "Ge": {"Vzz_1e21_V_per_m2": 1.36, "asymmetry": 0.8, "isotope": "73Ge", "quadrupole_coupling_size_MHz": 6.46, "highest_NQR_line_MHz": 1.02}, "Se1": {"Vzz_1e21_V_per_m2": -26.5, "asymmetry": 0.42}, "Se2": {"Vzz_1e21_V_per_m2": -31.4, "asymmetry": 0.81}, "Se3": {"Vzz_1e21_V_per_m2": -31.4, "asymmetry": 0.73}, "Se4": {"Vzz_1e21_V_per_m2": -30.5, "asymmetry": 0.77}, "Se5": {"Vzz_1e21_V_per_m2": -26.4, "asymmetry": 0.61}, "Se6": {"Vzz_1e21_V_per_m2": -30.8, "asymmetry": 0.87}}}, "ground_state": {"method": "r²SCAN+rVV10", "program": "dft", "energy_above_hull_meV_per_atom": 0, "magnetic_order": "none"}, "notes_on_the_results": {"notes": ["By Löwdin's projections, In1's p orbital along the axis of Vzz holds 0.49 electrons, and the two across it 0.54 each on average; In2's p orbital along the axis of Vzz holds 0.49 electrons, and the two across it 0.54 each on average. These counts move charge from anions to cations, so they compare only between sites with like neighbours, and to about 0.03 electron. In our tests an imbalance of under 0.2 electron followed the gradient poorly.", "Where the asymmetry is near 1, Vzz's sign and axis say little."]}, "run_times": {"this_property": ["r²SCAN+rVV10 single point with electric field gradients (22 atoms, 64 k-points): 33 s on 16 vCPUs (AMD EPYC).", "r²SCAN+rVV10 single point (22 atoms, 64 k-points): 44 s on 16 vCPUs (AMD EPYC).", "Together these used 21 vCPU-minutes."]}}